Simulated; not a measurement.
{"formula": "TaCoAu2", "space_group": "P4mm", "property": "relaxed structure and formation energy", "method": {"name": "r²SCAN", "program": "our DFT code", "known_error": "On magnetic metals in our tests, it missed measured formation enthalpies by 0.08 eV per atom and volumes by 2% on average. Its competing phases and elements may have used any of our builds. Put on one zero, their energies agreed within 0.13 meV per atom in nine of ten, but about one magnetic run in fifty ended in another state."}, "notes": ["A learned potential took the relaxation's first steps, and DFT finished it. No distortion of lower symmetry was looked for, except any that an order of spins or orbitals brings, so the crystal may be unstable against one.", "The values with spin–orbit coupling rest on a further run, with no atom moved and the spins started along c. All the others leave it out. In our tests on six compounds, our DFT code and VASP differed by 0.01 eV per atom on average in the coupling's effect on the formation energy.", "The hull is built from a list of measured and predicted phases of these elements, in the same method. Most of those were relaxed by a learned potential and then loosely by DFT, which in a few left the potential's cell as it was.", "In our tests the cohesive energies of 22 transition metals missed by 0.4 eV per atom on average, and a compound carries its elements' errors in proportion.", "The states at the Fermi level are averaged over about 0.1 eV.", "A label such as Au1 counts that element's sites, in the structure's order.", "The formation energy is relative to bcc Ta, ferromagnetic fcc Co (lower in r²SCAN than its usual form) and fcc Au.", "Our list of phases has no other structure of this formula, so none was compared.", "r²SCAN puts the magnetic metals Cr, Fe and Co too low in energy beside many of their compounds, so one that has been made can seem unstable, most of all where that element is among its competing phases. In our tests, the formation energies of CoSb, Co₂P, Zr₂Co, HfCo₂, FeGe, FeSi and Cr₃Si lay about 0.1 to 0.2 eV per atom above measured ones, but those of Pt's alloys with Cr or Fe (CrPt₃, FePt, FePt₃ and Fe₃Pt) lay about as far below.", "r²SCAN can give a metal moments that are too large, or that the real one lacks, and can choose the wrong order."], "values": {"formation_energy_eV_per_atom": -0.014, "energy_above_hull_meV_per_atom": 89, "cohesive_energy_eV_per_atom": 4.9, "band_gap_eV": 0.0, "states_at_fermi_level_per_eV_per_atom": 0.59, "unenhanced_sommerfeld_coefficient_mJ_per_K2_per_mol_of_atoms": 1.39, "density_g_per_cm3": 16.45, "volume_Å3_per_atom": 15.99, "magnetic_order": "antiferromagnetic", "kind_of_order_is_decided_in_this_method": true, "net_moment_μB_per_formula_unit": 0.0, "formation_energy_with_spin_orbit_eV_per_atom": -0.034, "band_gap_with_spin_orbit_eV": 0.0, "states_at_fermi_level_with_spin_orbit_per_eV_per_atom": 0.59, "dimensions_of_bonding": 3, "is_polar": true, "nearest_neighbours_Å": {"Ta–Co": 2.63, "Co–Au": 2.72, "Ta–Au": 2.81}, "neighbours": {"Ta": "4 Co at 2.63 Å, 5 Au at 2.81 Å and 4 Ta at 3.22 Å", "Co": "4 Ta at 2.63 Å, 6 Au (4 at 2.72, 1 at 2.97 and 1 at 3.22 Å) and 4 Co at 3.22 Å", "Au1": "4 Co at 2.72 Å, 1 Ta at 2.81 Å and 8 Au (4 at 2.85 and 4 at 3.22 Å)", "Au2": "4 Ta at 2.81 Å, 8 Au (4 at 2.85 and 4 at 3.22 Å) and 2 Co at 2.97 and 3.22 Å"}, "lowest_mixture_of_other_formulas": [{"formula": "TaCo", "space_group": "Pm-3m", "share_of_atoms": 0.5, "formation_energy_eV_per_atom": -0.207, "structure_is_from": "the Materials Project"}, {"formula": "Au", "share_of_atoms": 0.5}], "energy_above_that_mixture_meV_per_atom": 89}, "structure": {"cell": {"a": 3.215, "c": 6.188}, "sites": [["Ta", "1a", 0, 0, 0], ["Co", "1b", 0.5, 0.5, 0.2128], ["Au", "1a", 0, 0, 0.4545], ["Au", "1b", 0.5, 0.5, 0.7328]], "relaxed_in": "r²SCAN", "before_relaxation": {"source": "a calculated one from the Alexandria database", "space_group": "P4mm", "cell": {"a": 3.069, "c": 6.931}, "sites": [["Ta", "1a", 0, 0, 0], ["Co", "1b", 0.5, 0.5, 0.1831], ["Au", "1a", 0, 0, 0.4272], ["Au", "1b", 0.5, 0.5, 0.7143]]}}, "run_times": {"relaxation_and_ground_state": ["The learned potential PET-OMat, first guess at the structure, which DFT may not use (4 atoms): 6 s on 4 vCPUs (Intel Xeon).", "Our DFT code, r²SCAN single point, 17 runs: from 4 s (4 atoms, 128 k-points, spin-polarised) to 39 s (8 atoms, 720 k-points, spin-polarised) on 4 vCPUs, summing to 4.7 min.", "Our DFT code, r²SCAN single point (8 atoms, 792 k-points, spin-polarised): 41 s on 16 vCPUs (Intel Xeon).", "Our DFT code, r²SCAN relaxation, 3 runs (4 atoms, 576 k-points): from 11 s (2 steps) to 71 s (spin-polarised, 8 steps) on 4 vCPUs, summing to 96 s.", "Our DFT code, r²SCAN relaxation, 7 runs (spin-polarised): from 16 s (4 atoms, 3,150 k-points, 5 steps) to 35 s (8 atoms, 792 k-points, 5 steps) on 16 vCPUs, summing to 3.0 min.", "Our DFT code, r²SCAN single point with band energies (8 atoms, 720 k-points, bands at 165 k-points, spin-polarised): 22 s on 16 vCPUs (AMD EPYC).", "Our DFT code, r²SCAN single point with density of states (8 atoms, 245 k-points, 1,960-point k-mesh for the density of states, spin-polarised): 16 s on 16 vCPUs (AMD EPYC).", "Our DFT code, r²SCAN+SOC single point with density of states (8 atoms, 245 k-points, 1,960-point k-mesh for the density of states): 29 s on 16 vCPUs (AMD EPYC).", "Together these used 1.7 vCPU-hours."]}}